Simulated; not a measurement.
{"formula": "C9H11Cl3N6Pt", "space_group": "P2_1/m", "property": "orbital make-up of the electronic states", "method": {"name": "r²SCAN+rVV10, with Löwdin's projections of the states", "program": "our DFT code", "known_error": "In our tests on 61 crystals, our DFT code and VASP agreed within 0.05 eV on a centre and 1 point on a share nine times in ten, but another choice of orbitals often changes a share by 10 to 60% of itself, and typically moves a centre by 0.1 eV, or by 0.3 for an early metal's d and 0.7 for a metal's p."}, "notes": ["Our DFT code projects the states on free atoms' orbitals, made orthogonal by Löwdin's method, and our own script averages over energy, so counts and shares are approximate.", "A shell's centre is the mean energy of the middle 80% of its filled states, over all its element's atoms, and its marks are the means around their 10% and 90% points. Its count includes its share of the bonds, so a formally empty shell has one too.", "Energies are from the valence-band top, and states are counted down to −12 eV. A shell may have gaps between its marks, so its centre is a mean and needn't be a level. Weight in a distant band can pull a mark far out, and the centre too.", "The shares of the highest filled and the lowest empty state are means over any states that are degenerate with them. Those within 0.3 eV can differ, since a flatter band nearby can outweigh that state.", "The rest of the states lies in shells that aren't named, such as most elements' outer s, or in no orbital, as between the atoms. Most metals' empty p shells aren't projected on, so their neighbours' counts and shares take in part of that weight.", "These states are calculated without spin–orbit coupling, which would split Pt 5d.", "The remaining notes are on the crystal's structure and ground state.", "In a crystal of molecules, the gap in r²SCAN+rVV10 was typically 35 to 45% narrower than by G₀W₀ in our tests."], "caution": "Some of these results are doubtful; see the notes after them.", "structure": {"cell": {"a": 6.822, "b": 13.351, "c": 7.544, "beta": 94.51}, "sites": [["Pt", "2e", 0.1826, 0.25, 0.4889], ["C", "2e", 0.3298, 0.25, 0.8809], ["C", "2e", 0.5076, 0.25, 0.9841], ["C", "2e", 0.651, 0.25, 0.8622], ["C", "4f", 0.2737, 0.0697, 0.2562], ["C", "4f", 0.4064, 0.5481, 0.6849], ["C", "4f", 0.4313, 0.0096, 0.2162], ["N", "2e", 0.3713, 0.25, 0.7094], ["N", "2e", 0.5671, 0.25, 0.6955], ["N", "4f", 0.3382, 0.1401, 0.3729], ["N", "4f", 0.467, 0.6265, 0.5931], ["H", "2e", 0.1806, 0.25, 0.9181], ["H", "2e", 0.5297, 0.25, 0.127], ["H", "2e", 0.809, 0.25, 0.8837], ["H", "4f", 0.121, 0.0676, 0.2082], ["H", "4f", 0.2546, 0.5248, 0.6701], ["H", "4f", 0.3954, 0.6675, 0.4911], ["H", "4f", 0.4274, 0.5539, 0.1277], ["Cl", "2e", 0.9562, 0.25, 0.2388], ["Cl", "4f", -0.0004, 0.1269, 0.6152]], "relaxed_in": "r²SCAN+rVV10", "starting_structure": "a measured one from the Crystallography Open Database"}, "values": {"filled_shells": {"Pt 5d": {"electrons_per_atom": 7.9, "centre_eV": -3.89, "lower_mark_eV": -6.7, "upper_mark_eV": -0.8}, "C 2p": {"electrons_per_atom": 2.8, "centre_eV": -4.36, "lower_mark_eV": -9.3, "upper_mark_eV": -0.5}, "N 2p": {"electrons_per_atom": 3.3, "centre_eV": -5.15, "lower_mark_eV": -9.9, "upper_mark_eV": -0.7}, "H 1s": {"electrons_per_atom": 0.7, "centre_eV": -6.47, "lower_mark_eV": -10.0, "upper_mark_eV": -4.1}, "Cl 3p": {"electrons_per_atom": 5.4, "centre_eV": -1.71, "lower_mark_eV": -4.2, "upper_mark_eV": -0.6}}, "shares_within_0.3_eV_of_the_valence_band_top_percent": {"C 2p": 53, "N 2p": 31, "Cl 3p": 11, "Pt 5d": 5, "the rest": 1}, "shares_within_0.3_eV_of_the_conduction_band_bottom_percent": {"Pt 5d": 40, "Cl 3p": 28, "N 2p": 15, "C 2p": 2, "H 1s": 1, "the rest": 14}, "shares_of_the_highest_filled_state_percent": {"C 2p": 59, "N 2p": 26, "Pt 5d": 7, "Cl 3p": 7, "the rest": 1}, "shares_of_the_lowest_empty_state_percent": {"Pt 5d": 40, "Cl 3p": 29, "N 2p": 15, "C 2p": 2, "H 1s": 1, "the rest": 13}}, "ground_state": {"method": "r²SCAN+rVV10", "program": "our DFT code", "energy_above_hull_meV_per_atom": 304, "magnetic_order": "none"}, "notes_on_the_results": {"notes": ["What a shell has below the lowest energy that is counted, as in the 2s bands of N, O and F, is left out, so its count can be short. That limit may run through a band here, so the marks and centres of H 1s may depend on it."]}, "run_times": {"this_property": ["Our DFT code, r²SCAN+rVV10 single point with density of states (60 atoms, 48 k-points, 320-point k-mesh for the density of states): 3.2 min on 16 vCPUs (Intel Xeon)."]}}